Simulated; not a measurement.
{"formula": "La12ZrCo7", "space_group": "R-3", "property": "Bader charges", "method": {"name": "r²SCAN, with Bader's analysis of the density", "program": "our DFT code", "known_error": "In our tests on over 100 crystals, our DFT code's and VASP's mean charges of an element differed by 0.01 e in the median, and by about 0.3 e at most, in perchlorates, where our DFT code's match a calculation with all the electrons."}, "notes": ["Sites are numbered by element in the order of the structure's list, and are given only where an element's atoms differ by 0.05 e or more.", "A Bader charge is not an oxidation state: in a salt it's usually smaller, and in an alloy it also counts how the atoms share the space.", "Our own script averages the atoms' charges, and gives any maximum of the density on a bond between two like atoms of a non-metal or metalloid to those atoms.", "Electrons between the atoms, as in an electride, count as an atom's unless the density has a maximum there.", "The remaining notes are on the crystal's structure and ground state.", "r²SCAN puts the magnetic metals Cr, Fe and Co too low in energy beside many of their compounds, so one that has been made can seem unstable, most of all where that element is among its competing phases."], "caution": "The crystal's structure or ground state is in some doubt; see the notes after the results.", "structure": {"cell": {"a": 14.669, "c": 8.999}, "sites": [["La", "18f", -0.0037, 0.4284, 0.3375], ["La", "18f", 0.0465, 0.1645, 0.2958], ["Zr", "3a", 0, 0, 0], ["Co", "3b", 0, 0, 0.5], ["Co", "18f", 0.0464, 0.1824, 0.9028]], "relaxed_in": "r²SCAN", "starting_structure": "a calculated one from the Alexandria database"}, "values": {"mean_charges_e": {"La": 0.74, "Zr": 1.09, "Co": -1.42}, "charges_of_unlike_sites_e": {"La1": 0.67, "La2": 0.8, "Co1": -1.7, "Co2": -1.37}, "mean_basin_volumes_Å3": {"La": 31.9, "Zr": 15.5, "Co": 22.9}}, "ground_state": {"method": "r²SCAN", "program": "our DFT code", "energy_above_hull_meV_per_atom": 117, "magnetic_order": "antiferromagnetic"}, "notes_on_the_results": {"notes": ["The remaining notes are on the crystal's structure and ground state.", "DFT often gives a metal weak moments that the real one lacks, so this one's may not be real."]}, "run_times": {"this_property": ["Our DFT code, r²SCAN single point with Bader charges (40 atoms, 100 k-points, spin-polarised): 17 min on 32 vCPUs (AMD EPYC)."]}}